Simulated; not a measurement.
{"formula": "Hf2Ni12P7", "space_group": "P-6", "property": "optical response and colour of a metal", "method": {"name": "r²SCAN", "program": "dft", "known_error": "In our tests on 21 metals, its reflectance near 633 nm missed the measured one by 4 percentage points in the median, but by 19 to 28 in copper, TiN and AuAl₂, and in an earlier test by 38 in VN."}, "notes": ["The spectrum is that of independent particles, without local fields or spin–orbit coupling. The free electrons' damping isn't calculated, but taken as 0.1 eV. The transitions between bands are smeared by 0.1 eV, and their lifetimes, which would smooth peaks and dips, are left out.", "A reflectance is a flat surface's at normal incidence, and the colour is that of its mirror reflection in daylight. They and ε are means over polarisations. The film is free-standing and has that mean ε, and the sunlight is AM1.5G. The sphere is far smaller than the wavelength, and a value for a range is a mean over photon energy.", "The lowest plasmon is taken as the first energy at which ε₁ rises through zero with an ε₂ under 2, or under 5 if that zero is sharp. The strongest peak of energy loss can lie far higher. Over 8 eV ε₁ often grazes zero, so the plasmon can be many eV wide, and another zero could have counted. Its energy hasn't been tested against measurement."], "structure": {"cell": {"a": 8.929, "c": 3.55}, "sites": [["Hf", "1a", 0, 0, 0], ["Hf", "1d", "1/3", "2/3", 0.5], ["Ni", "3j", 0.1018, 0.3966, 0], ["Ni", "3j", 0.3896, 0.2139, 0], ["Ni", "3k", 0.0543, 0.7704, 0.5], ["Ni", "3k", 0.5385, 0.1134, 0.5], ["P", "1e", "2/3", "1/3", 0], ["P", "3j", 0.0798, 0.6272, 0], ["P", "3k", 0.2555, 0.0426, 0.5]], "relaxed_in": "r²SCAN", "starting_structure": "a calculated one from the Materials Cloud three-dimensional crystals database, as copied in the data set Massive Atomic Diversity"}, "values": {"unscreened_plasma_energy_of_free_electrons_eV": 1.65, "least_unscreened_plasma_energy_over_polarisations_eV": 1.32, "polarisation_of_plasmon_and_onset": "along c", "lowest_plasmon_eV": 21.78, "interband_onset_eV": null, "reflectance_percent": {"450 nm": 41, "550 nm": 46, "633 nm": 47, "650 nm": 48}, "permittivity_at_633_nm": {"ε1": 1.9, "ε2": 15}, "interband_ε2": {"0.5 eV": 101, "0.75 eV": 52, "1 eV": 36, "1.25 eV": 32, "1.5 eV": 23, "2 eV": 15, "3 eV": 13, "5 eV": 7.2}, "colour_CIELAB": {"L*": 73, "a*": 0, "b*": 5, "C*": 5}, "sunlight_absorbed_by_an_opaque_piece_percent": 46, "daylight_through_a_10_nm_film_percent": 31, "width_of_hyperbolic_range_eV": 0.0, "absorption_of_a_small_sphere_in_water_um2_per_um3": {"400 to 700 nm": 16, "700 to 1350 nm": 5.9}, "mean_interband_ε2_from_800_to_2500_nm": 43}, "ground_state": {"method": "r²SCAN", "program": "dft", "energy_above_hull_meV_per_atom": 0, "magnetic_order": "none"}, "notes_on_the_results": {"notes": ["The free electrons' plasma energy is 1.65 eV (1.3 across c and 2.2 along c). The plasmon is given for light polarised along c, where the crystal conducts best. That polarisation's ε₁ first rises through zero at 0.14 eV, but with an ε₂ of 229 that is too damped to count as a plasmon. The lowest zero that is sharp, or has little loss, is the plasmon at 21.78 eV.", "Up to 8 eV, the mean ε₂ of the transitions between bands has a local peak of 8.9 at 6.2 eV. For light polarised along c, the ε₂ of the transitions between bands is already over 1 at 0.3 eV, the lowest energy that is looked at, so no onset is given. A clear window, in which it stays under 1 just above the plasmon, is looked for only where the plasmon lies under 5 eV.", "At 633 nm, depending on the polarisation, it reflects 49% across c and 43% along c, a contrast of 6 points.", "The absorption of a small sphere of it in water has no strong, clear peak between 0.5 and 5 eV, but rises to 52 μm² per μm³ by 5 eV. The sphere's plasmon needs ε₁ near −3.5 and a small ε₂.", "From 0.66 eV to 1.31 eV, ε₁ is negative for one polarisation and positive for another, and that is the widest of several such stretches. But to count as hyperbolic it has to be larger in size than ε₂ in both, and no such range is 0.05 eV wide. Within that stretch it comes nearest at 1.08 eV, where ε is 6.6 + 38i across c and −11 + 27i along c."]}, "run_times": {"this_property": ["r²SCAN single point with independent-particle optics (21 atoms, 300 k-points, 150 empty bands): 69 min on 16 vCPUs (AMD EPYC)."]}}